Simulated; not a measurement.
{"formula": "Ni2HfAl", "space_group": "Fm-3m", "property": "relaxed structure and ground state", "method": {"name": "optB86b-vdW", "program": "VASP 6.6.1", "in_general": "The crystal is relaxed with density functional theory in VASP, a plane-wave PAW code, using optB86b-vdW, a nonlocal van der Waals functional, with spin. DFT starts from a learned potential's guess (PET-MAD or PET-OMat) where that lies near the starting structure, and from the starting structure too where the guess goes far. A few collinear magnetic orders are tried wherever a moment survives, and the relaxation keeps the starting symmetry unless such an order lowers it. All this is at 0 K, for perfectly ordered crystals, without zero-point energy, spin–orbit coupling or a Hubbard U. VASP gives the energies, forces and stresses, and our own optimiser moves the atoms and the cell, with the stress corrected for the finite cutoff."}, "structure": {"cell": {"a": 6.052}, "sites": [["Ni", "8c", 0.25, 0.25, 0.25], ["Hf", "4a", 0, 0, 0], ["Al", "4b", 0.5, 0.5, 0.5]], "relaxed_in": "optB86b-vdW", "starting_structure": "a calculated one from the Materials Project", "before_relaxation": {"space_group": "Fm-3m", "cell": {"a": 6.03}, "sites": [["Ni", "8c", 0.25, 0.25, 0.25], ["Hf", "4a", 0, 0, 0], ["Al", "4b", 0.5, 0.5, 0.5]]}}, "values": {"volume_Å3_per_atom": 13.85, "density_g_per_cm3": 9.68, "formation_energy_eV_per_atom": -0.646, "band_gap_eV": 0.0, "magnetic_order": "none"}, "notes_on_the_results": {"notes": ["Relaxed Ni₂HfAl: space group Fm-3m, 4 atoms in the primitive cell, 13.85 Å³ per atom, 9.68 g/cm³", "Neighbours: Ni has 4 Hf at 2.62 Å, 4 Al at 2.62 Å and 6 Ni at 3.03 Å. Hf has 8 Ni at 2.62 Å and 6 Al at 3.03 Å. Al has 8 Ni at 2.62 Å and 6 Hf at 3.03 Å.", "Formation energy: −0.646 eV per atom, from ferromagnetic fcc Ni (space group Fm-3m), hcp Hf (space group P6_3/mmc) and fcc Al (space group Fm-3m).", "Magnetism: no moments. No lower state came from starting with parallel or opposed spins.", "Band gap (optB86b-vdW): none, so it is a metal. The density of states at the Fermi level, averaged over about 0.1 eV, is 0.71 per eV per atom."]}, "run_times": {"this_calculation": ["VASP, optB86b-vdW single point, 11 runs (light settings): from 18 s (4 atoms, 432 k-points) to 3.0 min (8 atoms, 256 k-points, spin-polarised) on 16 vCPUs, summing to 11 min.", "The learned potential PET-OMat, finite-difference Hessian to precondition DFT's relaxation, 2 runs (4 atoms): 17 to 18 s each on 4 vCPUs (Intel Xeon).", "VASP, optB86b-vdW relaxation, 2 runs (4 atoms): 69 s (7×7×7 k-mesh, 3 steps) and 4.0 min (2,000 k-points, 6 steps) on 16 vCPUs.", "VASP, optB86b-vdW single point with band energies (4 atoms, 9×9×9 k-mesh, bands at 72 k-points): 49 s on 16 vCPUs (AMD EPYC).", "Together these used 4.5 vCPU-hours."]}}